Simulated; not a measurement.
{"material": "ZrO2 with Sc on 18.8% of the cation sites and compensating vacancies on 4.69% of the O sites, stress-free", "series": ["Fluorite oxides with 6 Sc on cation sites and 3 anion vacancies, in a cell of 32 formula units, stress-free: the host changes", "ZrO2 with 6 X on cation sites and 3 anion vacancies, in a cell of 32 formula units, stress-free: the element X changes", "ZrO2 with 2n Sc on cation sites and n anion vacancies, in a cell of 32 formula units, stress-free: the number n changes"], "method": "Plane-wave PAW DFT in our DFT code, with static nuclei, in a neutral periodic cell of 32 formula units, Zr26Sc6O61. Structures were searched with the learned potential PET-MAD, which also proposed the steps, and relaxed on r²SCAN+rVV10's forces at the k-point (¼, ¼, ¼). Values in r²SCAN, PBEsol and LDA are each relaxed again in that functional, on its own lattice, and HSE06's are single points on the r²SCAN+rVV10 structures. Energies, gaps and charges are taken on four k-points that include Γ, after a search for lower electronic states, which also tries spin in the main method, and in the others if the gap is narrow. A gap is between the last filled and the first empty level there, a defect's included. The smooth cutoff is centred at 570 eV, or 510 eV in HSE06. The cell's edges are free and its angles held. The polar phase's long axis is a, its polar and spacer layers alternate along b, and its polar axis is c. Space groups are those of the pure oxides. The starting state was tested for a plateau by relaxing its atoms further, towards 0.001 eV/Å, and then its cell if they moved, and any fall of over 0.5 meV per formula unit was kept. The reversed states and any minimum on a route weren't tested so. The cations are in one fixed quasi-random arrangement. Coordinations are Hoppe's effective ones, with their weighted bond lengths. The dopants' and vacancies' sites aren't searched again in the reversed state, so it can differ in energy. Uniform reversal is a climbing elastic band on which the rows of anions along c are held in step, as is the ions' net shift along a and b. The atoms are otherwise free. A barrier is its top over the starting state. That top wasn't tested for a second unstable direction, so a lower way may lie beside it. The polarisation is half the charge that a reversal moves along c, by Berry phases. Those phases, and the images' and the reversed state's energies, are at (¼, ¼, ¼). The steepest slope is the field along c at which the band's own path would run downhill throughout. Nothing is relaxed in a field, so it only estimates the intrinsic coercive field. Real films switch by nuclei and moving walls, at lower fields. The free path holds no atoms, and its barrier depends on the cell's size. It was searched with PET-MAD, on which its way between the saddles rests. The other methods have only the saddle that is highest in the main one.", "known_errors": ["The checks against measurements give mean differences, for r²SCAN+rVV10 unless another method is named. Our marks were set beforehand. A value's is in brackets, and changes between compositions or stresses have to be within 50% of their size, with 80% going the right way.", "The polarisation by the tetragonal route, against spontaneous ones inferred from Y-doped HfO2 films: 12% off on 3 values (mark 20%). This met our marks.", "That polarisation, against √3 times the remanent one of (111) HfO2 films with Ce, Y or Zr: 2.1 times as large on 5 values (mark 20%); the changes are 46% off; 2 of 2 go the right way. This missed our marks. A remanent value counts only the part of a film that is polar and switches.", "The steepest slope of a uniform reversal's energy against its polarisation, on the route where it's least, against the coercive fields along c of (111) HfO2 films with Ce, Y or Zr: 7.7 times as large on 5 values (mark 50%). This missed our marks. Films switch by nuclei and moving walls.", "Barriers have no measured values. Other dopants weren't checked, nor the effects of vacancies or strain.", "VASP's r²SCAN+rVV10 differs by 4% on 22 barriers (of 74 meV per formula unit on average).", "In undoped crystals, on 24 barriers (of 106 meV per formula unit on average), the differences from the RPA are 5% for r²SCAN+rVV10, 7% for r²SCAN, 5% for PBEsol, 9% for LDA and 12% for HSE06.", "The free path is searched twice, the second time harder, and the lower sound one is kept. ", "Our DFT code warns that the Berry phases' mesh is coarse, but 2×2×4 k-points changed 15 polarisations by 0.3% at most.", "Another quasi-random arrangement of the dopants changed 48 uniform barriers by 11% on average, and 37 meV per formula unit at most."], "doubts": ["Some of these results are doubtful; see the notes after them."], "starting_state": {"r²SCAN+rVV10": {"a_b_c_A": [5.204, 5.059, 5.108], "volume_per_cation_site_A3": 33.62, "by_element": {"Sc": {"coordination": 6.0, "bond_A": 2.12, "bader_charge_e": 2.11}, "Zr": {"coordination": 6.6, "bond_A": 2.142, "bader_charge_e": 2.68}, "O": {"coordination": 3.4, "bond_A": 2.139, "bader_charge_e": -1.35}}, "mean_anion_shifts_from_fluorite_A": {"tetragonal_along_a": 0.29, "polar_along_c": 0.216, "antipolar_along_c": 0.209}}, "gap_eV": {"r²SCAN+rVV10": 3.86, "HSE06": 4.98}}, "uniform_reversal": {"by the tetragonal structure": {"motion": "The threefold oxygens go back through their fluorite sites, and the same layers end polar.", "barrier_meV_per_formula_unit": {"r²SCAN+rVV10": 16.8, "r²SCAN": 18.9, "PBEsol": 16.9, "HSE06": 18.5}, "polarisation_uC_per_cm2": {"r²SCAN+rVV10": 38.5, "r²SCAN": 38.2, "PBEsol": 39.5}, "steepest_slope_as_a_field_there_and_back_MV_per_cm": {"r²SCAN+rVV10": [4.7, 3.1], "r²SCAN": [4.1, 2.9], "PBEsol": [4.5, 3.0]}, "reversed_state's_energy_meV_per_formula_unit": {"r²SCAN+rVV10": 12.4, "r²SCAN": 12.0, "PBEsol": 11.9}, "r²SCAN+rVV10": {"band": "It began as a straight one by the undistorted tetragonal structure, since a band by way of the relaxed tetragonal minimum was higher.", "anions'_mean_travel_against_the_cations_A": 0.422, "effective_charge_of_an_anion_over_that_travel_e": -2.01, "images": {"charge_switched_uC_per_cm2": [0.0, 5.1, 11.1, 17.8, 24.4, 31.0, 37.4, 43.7, 50.8, 57.4, 62.8, 70.8, 76.9], "energy_meV_per_formula_unit": [0.0, 2.0, 6.2, 8.5, 7.3, 3.4, 0.9, 4.0, 10.6, 15.8, 16.9, 14.3, 12.4], "largest_force_left_eV_per_A": 0.04}}, "top": {"r²SCAN+rVV10": {"a_b_c_A": [5.175, 5.072, 5.104], "volume_per_cation_site_A3": 33.49, "by_element": {"Sc": {"coordination": 6.1, "bond_A": 2.13, "bader_charge_e": 2.11}, "Zr": {"coordination": 6.5, "bond_A": 2.142, "bader_charge_e": 2.69}, "O": {"coordination": 3.4, "bond_A": 2.142, "bader_charge_e": -1.35}}, "mean_anion_shifts_from_fluorite_A": {"tetragonal_along_a": 0.251, "polar_along_c": -0.125, "antipolar_along_c": -0.114}}, "gap_eV": {"r²SCAN+rVV10": 3.76, "HSE06": 4.87}}}, "with the layers changing roles": {"motion": "The spacer layers turn polar as the polar ones turn into spacers. Halfway is the Pbcn structure, or the tetragonal one where the antipolar shift vanishes.", "no_band_to_a_reversed_state": "In r²SCAN+rVV10 the reversed state relaxed to a structure nearer to the tetragonal phase. It ended 0.30 Å rms from the pure tetragonal phase, with 1 atom over 0.7 Å from its sites, and 23% of the way to the antipolar phase."}, "across the cation planes": {"motion": "The threefold oxygens go on through a plane of cations, by the Pbcm structure. That moves charge the opposite way to the other two routes.", "barrier_meV_per_formula_unit": {"r²SCAN+rVV10": 136.8, "r²SCAN": 143.7, "PBEsol": 134.6, "HSE06": 161.3}, "polarisation_uC_per_cm2": {"r²SCAN+rVV10": 68.5, "r²SCAN": 68.5, "PBEsol": 68.0}, "steepest_slope_as_a_field_there_and_back_MV_per_cm": {"r²SCAN+rVV10": [15.7, 15.8], "r²SCAN": [16.5, 16.2], "PBEsol": [16.0, 15.7]}, "reversed_state's_energy_meV_per_formula_unit": {"r²SCAN+rVV10": 9.0, "r²SCAN": 7.6, "PBEsol": 8.5}, "r²SCAN+rVV10": {"anions'_mean_travel_against_the_cations_A": 0.758, "effective_charge_of_an_anion_over_that_travel_e": -1.99, "images": {"charge_switched_uC_per_cm2": [0.0, 8.3, 17.4, 29.7, 47.5, 68.7, 88.4, 105.5, 118.6, 128.3, 136.9], "energy_meV_per_formula_unit": [0.0, 6.4, 28.9, 68.8, 116.2, 136.8, 121.8, 85.8, 46.4, 17.7, 9.0], "largest_force_left_eV_per_A": 0.08}}, "top": {"r²SCAN+rVV10": {"a_b_c_A": [5.264, 4.982, 5.057], "volume_per_cation_site_A3": 33.15, "by_element": {"Sc": {"coordination": 5.3, "bond_A": 2.084, "bader_charge_e": 2.09}, "Zr": {"coordination": 6.2, "bond_A": 2.129, "bader_charge_e": 2.67}, "O": {"coordination": 3.1, "bond_A": 2.111, "bader_charge_e": -1.34}}, "mean_anion_shifts_from_fluorite_A": {"tetragonal_along_a": 0.358, "polar_along_c": 0.587, "antipolar_along_c": 0.586}}, "gap_eV": {"r²SCAN+rVV10": 3.5, "HSE06": 4.58}}}}, "easiest_uniform_route": {"r²SCAN+rVV10": "by the tetragonal structure", "r²SCAN": "by the tetragonal structure", "PBEsol": "by the tetragonal structure", "HSE06": "by the tetragonal structure"}, "lowest_free_path_found": {"search": "PET-MAD relaxed 8 paths, towards 2 reversed states. The one that was kept, by its r²SCAN+rVV10 top, began as the route by the tetragonal structure, taken as a moving front. It has 3 high summits in PET-MAD, of which r²SCAN+rVV10 refined 1.", "barrier_meV_per_formula_unit": {"r²SCAN+rVV10": 13.3, "r²SCAN": 14.0, "PBEsol": 13.3, "HSE06": 13.9}, "r²SCAN+rVV10": {"barrier_eV_per_cell": 0.43, "barrier_over_the_lowest_uniform_one": 0.79, "rows_of_oxygen_at_the_top": {"under a fifth of the way": 0, "on their way": 1, "over four fifths of the way": 7}}, "top": {"r²SCAN+rVV10": {"a_b_c_A": [5.19, 5.067, 5.106], "volume_per_cation_site_A3": 33.58, "by_element": {"Sc": {"coordination": 6.1, "bond_A": 2.129, "bader_charge_e": 2.11}, "Zr": {"coordination": 6.5, "bond_A": 2.14, "bader_charge_e": 2.68}, "O": {"coordination": 3.4, "bond_A": 2.14, "bader_charge_e": -1.35}}, "mean_anion_shifts_from_fluorite_A": {"tetragonal_along_a": 0.267, "polar_along_c": -0.164, "antipolar_along_c": -0.155}}, "gap_eV": {"r²SCAN+rVV10": 3.85, "HSE06": 4.96}}}, "changes": {"from": "ZrO2, stress-free", "the barrier to uniform reversal by the tetragonal structure, in meV per formula unit": {"r²SCAN+rVV10": -25.4, "r²SCAN": -21.9, "PBEsol": -24.6, "HSE06": -22.6, "methods_agree_on_the_sign": "yes among these, but the polar phase isn't kept in LDA"}, "the barrier to uniform reversal across the cation planes, in meV per formula unit": {"r²SCAN+rVV10": 7.7, "r²SCAN": 1.3, "PBEsol": -0.2, "HSE06": -2.5, "methods_agree_on_the_sign": "no among these, but the polar phase isn't kept in LDA"}, "the barrier on the lowest free path found, in meV per formula unit": {"r²SCAN+rVV10": -28.9, "r²SCAN": -26.8, "PBEsol": -28.3, "HSE06": -27.0, "methods_agree_on_the_sign": "yes among these, but the polar phase isn't kept in LDA", "note": "The two paths differ in kind, as only one has its rows in step at its top."}, "the polarisation that reverses by the tetragonal structure, in μC/cm²": {"r²SCAN+rVV10": -15.2, "r²SCAN": -13.5, "PBEsol": -15.0, "methods_agree_on_the_sign": "yes among these, but the polar phase isn't kept in LDA"}, "the polarisation that reverses across the cation planes, in μC/cm²": {"r²SCAN+rVV10": 2.0, "r²SCAN": 0.7, "PBEsol": 1.8, "methods_agree_on_the_sign": "yes among these, but the polar phase isn't kept in LDA"}}, "r²SCAN+rVV10_structure_at_the_top_by_the_tetragonal_structure": {"cell_A": [[10.35, 0.0, 0.0], [0.0, 10.145, 0.0], [0.0, 0.0, 10.208]], "fractional_positions": {"Sc": "0.9891 0.0033 0.0320; 0.2742 0.5026 0.2803; 0.4754 0.2393 0.2664; 0.4880 0.5091 0.5246; 0.4989 0.7396 0.7772; 0.7684 0.5243 0.2651", "Zr": "0.9898 0.9949 0.5202; 0.0051 0.2425 0.2771; 0.0179 0.2356 0.7814; 0.9836 0.5021 0.0244; 0.9925 0.4941 0.5215; 0.0217 0.7356 0.2799; 0.0087 0.7422 0.7748; 0.2491 0.9905 0.2601; 0.2685 0.9993 0.7734; 0.2387 0.2379 0.0260; 0.2365 0.2422 0.5240; 0.2597 0.4997 0.7691; 0.2326 0.7386 0.0277; 0.2455 0.7362 0.5319; 0.4919 0.0046 0.0200; 0.4878 0.0185 0.4995; 0.5097 0.2471 0.7679; 0.4823 0.5176 0.0131; 0.5088 0.7389 0.2780; 0.7469 0.0098 0.2641; 0.7668 0.9996 0.7821; 0.7548 0.2434 0.0106; 0.7497 0.2334 0.5335; 0.7505 0.5104 0.7666; 0.7415 0.7485 0.0192; 0.7609 0.7409 0.5088", "O": "0.1339 0.1157 0.1475; 0.1001 0.1089 0.3944; 0.1437 0.1040 0.6432; 0.1193 0.1016 0.8966; 0.0746 0.3497 0.1147; 0.1597 0.3556 0.3690; 0.0816 0.3462 0.6209; 0.1691 0.3486 0.8689; 0.1379 0.6045 0.1483; 0.1215 0.6084 0.4017; 0.1386 0.6054 0.6461; 0.1029 0.6062 0.8968; 0.0920 0.8588 0.1310; 0.1629 0.8547 0.3793; 0.0884 0.8502 0.6197; 0.1751 0.8415 0.8590; 0.3787 0.1206 0.1394; 0.3502 0.1328 0.3895; 0.3923 0.1380 0.6387; 0.3654 0.1405 0.8909; 0.3648 0.3749 0.1215; 0.4387 0.4017 0.3649; 0.3331 0.3899 0.6156; 0.4177 0.3970 0.8618; 0.3870 0.6350 0.1478; 0.3700 0.6442 0.3995; 0.3854 0.6308 0.6531; 0.3567 0.6317 0.9012; 0.3374 0.8842 0.1120; 0.4132 0.9004 0.3545; 0.3676 0.8855 0.6176; 0.4199 0.8977 0.8701; 0.6304 0.1494 0.1439; 0.6059 0.1563 0.3963; 0.6411 0.0909 0.6413; 0.6181 0.1171 0.8924; 0.5937 0.3565 0.6134; 0.6572 0.3645 0.8795; 0.6328 0.6146 0.1403; 0.6274 0.6155 0.3930; 0.6426 0.6492 0.6473; 0.6061 0.6164 0.8934; 0.5939 0.8755 0.1421; 0.6462 0.8836 0.4135; 0.6606 0.8584 0.8689; 0.8816 0.1381 0.1537; 0.8520 0.1165 0.4027; 0.8924 0.1318 0.6491; 0.8715 0.1286 0.8997; 0.8074 0.4008 0.1166; 0.8813 0.3730 0.3773; 0.8336 0.3916 0.6242; 0.9103 0.3809 0.8755; 0.8883 0.6418 0.1454; 0.8783 0.6259 0.3953; 0.8947 0.6280 0.6434; 0.8531 0.6300 0.8942; 0.8302 0.8994 0.1203; 0.9015 0.8738 0.3758; 0.8312 0.8851 0.6290; 0.9165 0.8832 0.8791"}}, "notes_on_the_results": {"doubts": ["Of two searches for the stress-free polar phase, before any neutral vacancy was added, the less distorted cell was kept, which lay 23% of the way to another phase or variant. The other, at 27%, was 17 meV per formula unit lower in r²SCAN+rVV10.", "In LDA, the polar phase relaxed to a structure nearer to the tetragonal phase. It ended 0.28 Å rms from the pure tetragonal phase, with 1 atom over 0.7 Å from its sites, and 23% of the way to the antipolar phase."]}, "run_times": ["tighter r²SCAN+rVV10 relaxations of the phases in our DFT code, 11 runs (93 atoms): 44 to 132 s each on 8 vCPUs (AMD EPYC, Intel Xeon).", "one route's r²SCAN+rVV10 relaxations and elastic bands in our DFT code, with starts and steps from PET-MAD, 3 runs (93 atoms): 635 to 1,679 s each on 4 vCPUs (AMD EPYC).", "one route's r²SCAN+rVV10 relaxations and elastic bands in our DFT code, with starts and steps from PET-MAD (93 atoms): 510 s on 8 vCPUs (AMD EPYC).", "a search for paths with PET-MAD, and its r²SCAN+rVV10 saddles in our DFT code, 2 runs (93 atoms): 882 to 1,230 s each on 16 vCPUs (AMD EPYC).", "r²SCAN+rVV10 single points in our DFT code, with a search for lower electronic states and Bader charges (93 atoms): 421 s on 16 vCPUs (AMD EPYC).", "the phases, bands and saddle relaxed again in r²SCAN, in our DFT code, with steps from PET-MAD (93 atoms): 935 s on 8 vCPUs (AMD EPYC).", "tighter r²SCAN relaxations of the phases in our DFT code (93 atoms): 146 s on 8 vCPUs (AMD EPYC).", "r²SCAN single points in our DFT code, with a search for lower electronic states (93 atoms): 251 s on 16 vCPUs (AMD EPYC).", "the phases, bands and saddle relaxed again in PBEsol, in our DFT code, with steps from PET-MAD (93 atoms): 624 s on 8 vCPUs (AMD EPYC).", "tighter PBEsol relaxations of the phases in our DFT code (93 atoms): 137 s on 8 vCPUs (AMD EPYC).", "PBEsol single points in our DFT code, with a search for lower electronic states (93 atoms): 61 s on 16 vCPUs (AMD EPYC).", "the phases, bands and saddle relaxed again in LDA, in our DFT code, with steps from PET-MAD (93 atoms): 207 s on 8 vCPUs (AMD EPYC).", "tighter LDA relaxations of the phases in our DFT code (93 atoms): 216 s on 8 vCPUs (AMD EPYC).", "LDA single points in our DFT code, with a search for lower electronic states (93 atoms): 27 s on 16 vCPUs (AMD EPYC).", "HSE06 single points in our DFT code, with a search for lower electronic states (93 atoms): 44 s on one H200.", "r²SCAN+rVV10 single points in our DFT code, with a search for lower electronic states and Berry phases (93 atoms): 677 s on 16 vCPUs (Intel Xeon).", "r²SCAN single points in our DFT code, with a search for lower electronic states and Berry phases (93 atoms): 463 s on 16 vCPUs (AMD EPYC).", "PBEsol single points in our DFT code, with a search for lower electronic states and Berry phases (93 atoms): 110 s on 16 vCPUs (AMD EPYC).", "r²SCAN+rVV10 single points in our DFT code, with a search for lower electronic states (93 atoms): 78 s on 16 vCPUs (AMD EPYC)."]}